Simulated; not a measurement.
{"formula": "TeF4", "space_group": "P2_12_12_1", "property": "electric field gradients and quadrupole couplings", "method": {"name": "r²SCAN+rVV10", "program": "dft", "known_error": "In our tests on 74 crystals, 83 quadrupole couplings of various elements lay typically 10% from the measured ones, and within 25% four times in five, though small ones can be far off."}, "notes": ["The gradients are for atoms at rest. Vzz is the tensor's principal value of largest size. A site's number counts its element's sites in the structure's order.", "Spin–orbit coupling is left out, which can move the gradients at and beside Te. In our tests it moved some heavy elements' by next to nothing, and Bi's in Bi₂Se₃ by over half.", "The remaining notes are on the crystal's structure and ground state.", "The gap of a halide in r²SCAN+rVV10 is typically 25 to 35% too narrow, by our tests.", "With spin–orbit coupling a gap in r²SCAN+rVV10 is usually too narrow, so it needn't be nearer the real one than the gap without."], "caution": "The crystal's structure or ground state is in some doubt; see the notes after the results.", "structure": {"cell": {"a": 4.894, "b": 6.445, "c": 8.972}, "sites": [["Te", "4a", 0.1484, -0.0064, 0.3707], ["F", "4a", 0.1215, 0.678, 0.252], ["F", "4a", 0.0098, 0.1161, 0.9389], ["F", "4a", 0.1642, 0.974, 0.6911], ["F", "4a", 0.2112, 0.7451, 0.9259]], "relaxed_in": "r²SCAN+rVV10", "starting_structure": "a measured one from the Crystallography Open Database"}, "values": {"sites": {"Te": {"Vzz_1e21_V_per_m2": -45.4, "asymmetry": 0.12}, "F1": {"Vzz_1e21_V_per_m2": 13.2, "asymmetry": 0.32, "Vzz_axis": "at 16° to its shortest bond (to Te)"}, "F2": {"Vzz_1e21_V_per_m2": 15.0, "asymmetry": 0.06, "Vzz_axis": "towards a neighbouring Te"}, "F3": {"Vzz_1e21_V_per_m2": 19.1, "asymmetry": 0.09, "Vzz_axis": "towards a neighbouring Te"}, "F4": {"Vzz_1e21_V_per_m2": 16.7, "asymmetry": 0.09, "Vzz_axis": "towards a neighbouring Te"}}}, "ground_state": {"method": "r²SCAN+rVV10", "program": "dft", "energy_above_hull_meV_per_atom": 0, "magnetic_order": "none"}, "notes_on_the_results": {"notes": ["By Löwdin's projections, F2's p orbital along the axis of Vzz holds 1.72 electrons, and the two across it 1.94 each on average; F3's p orbital along the axis of Vzz holds 1.68 electrons, and the two across it 1.95 each on average; F4's p orbital along the axis of Vzz holds 1.70 electrons, and the two across it 1.94 each on average. These counts move charge from anions to cations, so they compare only between sites with like neighbours, and to about 0.03 electron. They can explain a change of tens of percent in a gradient, but no smaller one.", "The remaining notes are on the crystal's structure and ground state.", "Its volume ends 12% smaller and its cell's a ends 9% shorter than in the measured structure from which it began. The calculation leaves out thermal and zero-point expansion."]}, "run_times": {"this_property": ["r²SCAN+rVV10 single point with electric field gradients (20 atoms, 144 k-points): 15 s on 16 vCPUs (Intel Xeon).", "r²SCAN+rVV10 single point (20 atoms, 144 k-points): 14 s on 16 vCPUs (AMD EPYC).", "Together these used 7.7 vCPU-minutes."]}}